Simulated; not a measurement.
{"formula": "AcPuO4(OH)2", "space_group": "P-1", "property": "relaxed structure and formation energy", "method": {"name": "r²SCAN+U (U = 1 eV on Pu)", "program": "dft", "known_error": "On 18 oxides and halides of Np and Pu in our tests, each left out of the fit of its elements' energies, it missed measured formation enthalpies by 0.04 eV per atom on average, but, partly against estimated enthalpies, it put some halides 0.05 to 0.27 too low."}, "notes": ["A learned potential took the relaxation's first steps, and DFT finished it. No distortion of lower symmetry was looked for, except any that an order of spins or orbitals brings, so the crystal may be unstable against one.", "The values with spin–orbit coupling rest on a further run, with no atom moved and the spins started along c. All the others leave it out.", "The hull is built from a list of measured and predicted phases of these elements, in the same method. Most of those were relaxed by a learned potential and then loosely by DFT, which in a few left the potential's cell as it was.", "The energies of the metals with a U, and of O₂, F₂ and Cl₂, each have a shift that is fitted to measured formation enthalpies.", "The density takes Pu's mass number as 244.", "The formation energy leaves out zero-point energy, which matters with so much hydrogen.", "A label such as O1 counts that element's sites, in the structure's order.", "Our list of phases has no other structure of this formula, so none was compared.", "The moments on plutonium are the spins alone, without the orbital moment, which opposes the spin and is usually as large or larger. The real moments on plutonium, and their order, may be quite different, or they may vanish.", "Actinium and plutonium have no stable isotopes, so this crystal is radioactive.", "Its gap is called direct or indirect in the zone of the magnetic cell, which is twice as large as the crystal's primitive cell and folds its bands.", "The formation energy isn't corrected for spin–orbit coupling.", "In our tests on NpO₂ and PuO₂, the gap in r²SCAN+U was 0.9 to 1.4 eV too narrow (against the measured gaps in McCleskey et al., J. Appl. Phys. 113, 013515, 2013).", "With spin–orbit coupling a gap in r²SCAN+U is usually too narrow, so it needn't be nearer the real one than the gap without.", "r²SCAN+U can choose the wrong magnetic order, or give one to a crystal that really has none."], "caution": "Some of these results are doubtful; see the notes after them.", "structure": {"cell": {"a": 4.743, "b": 6.593, "c": 4.625, "alpha": 68.39, "beta": 79.47, "gamma": 70.6}, "sites": [["Ac", "1a", 0, 0, 0], ["Pu", "1h", 0.5, 0.5, 0.5], ["O", "2i", 0.0709, 0.7709, 0.62], ["O", "2i", 0.2529, 0.5252, 0.2198], ["O", "2i", 0.4208, 0.2222, 0.7815], ["H", "2i", 0.0659, 0.3232, 0.295]], "relaxed_in": "r²SCAN+U (U = 1 eV on Pu)", "before_relaxation": {"source": "a calculated one from the Alexandria database", "space_group": "P-1", "cell": {"a": 5.04, "b": 5.635, "c": 5.896, "alpha": 66.88, "beta": 72.84, "gamma": 67.21}, "sites": [["Ac", "1a", 0, 0, 0], ["Pu", "1h", 0.5, 0.5, 0.5], ["O", "2i", 0.1008, 0.7262, 0.7227], ["O", "2i", 0.2585, 0.5308, 0.2862], ["O", "2i", 0.4392, 0.1634, 0.7284], ["H", "2i", 0.0646, 0.3233, 0.2842]]}}, "values": {"formation_energy_eV_per_atom": -2.347, "energy_above_hull_meV_per_atom": 70, "band_gap_eV": 2.2, "gap_is_direct": false, "least_direct_gap_eV": 2.22, "density_g_per_cm3": 7.47, "volume_Å3_per_atom": 12.65, "magnetic_order": "antiferromagnetic", "kind_of_order_is_decided_in_this_method": true, "net_moment_μB_per_formula_unit": 0.0, "band_gap_with_spin_orbit_eV": 1.76, "dimensions_of_bonding": 3, "is_polar": false, "nearest_neighbours_Å": {"O–H": 0.98, "Pu–O": 1.83, "Ac–O": 2.62}, "neighbours": {"Ac": "10 O at 2.62 to 2.82 Å", "Pu": "6 O (2 at 1.83, 2 at 1.93 and 2 at 2.35 Å) [PuO₆ octahedron, uneven bonds, angles 80 to 100°]", "O1": "1 H at 0.98 Å, 1 Pu at 2.35 Å and 2 Ac at 2.62 and 2.73 Å", "O2": "1 H at 1.74 Å (bonded to another atom), 1 Pu at 1.83 Å and 1 Ac at 2.81 Å", "O3": "1 Pu at 1.93 Å and 2 Ac at 2.70 and 2.82 Å", "H": "1 O at 0.98 Å, facing 1 O at 1.74 Å (O–H···O 164°)"}, "shortest_distances_of_other_pairs_Å": {"Ac–Pu": 3.61}, "lowest_mixture_of_other_formulas": [{"formula": "Ac(OH)3", "space_group": "P6_3/m", "share_of_atoms": 0.467, "formation_energy_eV_per_atom": -2.157, "structure_is_by_analogy": true}, {"formula": "PuO2", "space_group": "Fm-3m", "share_of_atoms": 0.2, "formation_energy_eV_per_atom": -3.613, "structure_is_from": "the Materials Project"}, {"formula": "AcPuO4", "space_group": "C2/c", "share_of_atoms": 0.2, "formation_energy_eV_per_atom": -3.441, "structure_is_from": "our own calculations"}, {"formula": "O2", "share_of_atoms": 0.133}], "energy_above_that_mixture_meV_per_atom": 70}, "notes_on_the_results": {"notes": ["The crystal's relaxation moved far from the starting structure.", "Through its 10 O, Ac shares faces with 2 Pu, edges with 4 Ac, and corners with 4 Pu. Through its 6 O, Pu shares faces with 2 Ac, and corners with 4 Ac.", "The formation energy is relative to fcc Ac, Pu's fitted energy, O₂'s fitted energy and H₂ molecules.", "Occupations of the f shells' natural orbitals, out of 1 for each spin, with U = 1 eV on Pu: Pu, majority 0.99, 0.63, 0.56, 0.31, 0.25, 0.22, 0.18 and minority 0.55, 0.43, 0.25, 0.21, 0.19, 0.17, 0.01. These 5f orbitals are found without spin–orbit coupling, which would mix them, so the real states are combinations of them.", "The electrons with a U may settle in several states, and this is the lowest that a search found in this cell."]}, "run_times": {"relaxation_and_ground_state": ["The learned potential PET-OMat, first guess at the structure, which DFT may not use (10 atoms): 9 s on 4 vCPUs (AMD EPYC).", "r²SCAN+U single point, 12 runs: from 22 s (10 atoms, 60 k-points, light settings) to 57 s (10 atoms, 80 k-points, spin-polarised) on 4 vCPUs (Intel Xeon), summing to 8.2 min.", "r²SCAN+U single point, 22 runs (spin-polarised): from 9 s (10 atoms, 150 k-points, light settings) to 63 s (10 atoms, 378 k-points) on 16 vCPUs, summing to 11 min.", "r²SCAN+U search for the lowest filling of the orbitals, 2 runs (spin-polarised, light settings): 44 s (20 atoms, 12 k-points) and 2.4 min (10 atoms, 3×3×3 k-mesh) on 4 vCPUs (Intel Xeon).", "r²SCAN+U relaxation, stopped by an error (10 atoms, 80 k-points, spin-polarised, 40 steps): 8.5 min on 16 vCPUs (Intel Xeon).", "r²SCAN+U relaxation, 3 runs (spin-polarised): from 27 s (20 atoms, 48 k-points, 2 steps) to 10 min (20 atoms, 40 k-points, 41 steps) on 16 vCPUs, summing to 11 min.", "r²SCAN+U single point with band energies, 4 runs (20 atoms, spin-polarised): from 37 s (32 k-points, bands at 11 k-points) to 4.2 min (189 k-points, bands at 171 k-points) on 16 vCPUs, summing to 9.0 min.", "r²SCAN+U+SOC single point with band energies, 2 runs (20 atoms, 32 k-points): 3.8 min (bands at 11 k-points) and 20 min (with a search for the band edges over many further k-points) on 16 vCPUs (Intel Xeon).", "Together these used 18 vCPU-hours."]}}